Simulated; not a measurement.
{"property": "binding energies and charge levels of a defect pair", "host": "β-Ga₂O₃", "formula": "Ga2O3", "space_group": "C2/m", "defect": "Be on a site of Ga next to an interstitial Ga", "symbol": "Be_Ga–Ga_i", "method": "The defects' values and the gaps are calculated by DFT, and not measured. The main ones are the hybrid HSE06's, with PBE0's and r²SCAN's beside them where those were obtained. The program is the DFT code, a plane-wave PAW code, at 420 eV, with one mean-value k-point in each supercell. In every functional the cell is held at r²SCAN's lattice, and the host's sites and the distances between them are r²SCAN's. At each charge r²SCAN relaxed many starts in the small cell (sites, bonds made or broken, spins and random moves), and the best of those in the main cell. HSE06 then relaxed the best few at the charges that might be stable, with further starts where a carrier might settle on one atom. PBE0, whose gap is wider, relaxed HSE06's lowest states again. Charged cells have Kumagai and Oba's correction (Phys. Rev. B 89, 195205), by our own code, with the static permittivity. Band edges are the perfect crystal's in the same functional, a hybrid's from a coarse mesh plus r²SCAN's change to a fine one, and they aren't shifted to the measured gap. As a check of the size, r²SCAN's lowest structures were relaxed again in the large cell. There is no spin–orbit coupling, dispersion term or vibrational energy. Each run's spin is collinear and fixed. Open shells with no net spin were tried only on dangling bonds in a covalent crystal, or where some moments had turned over by themselves. Holes on separate anions were mostly tried only with parallel spins, so their net spin is undecided.", "known_error": "Against 60 measured levels of pairs, most of them in Si and none a deep one in an oxide, this method's HSE06 missed by 0.09 eV on average and by at most 0.42, so close levels or spins may be in the wrong order, and 14 of the 60 came out metastable or at or beyond a band's edge. Against 18 measured binding energies HSE06 missed by 0.21 eV on average and by at most 0.74, nearly always binding too strongly. Other functionals' values weren't checked against measurements. Levels in wide-gap oxides and nitrides are probably less sure, since they move with the share of exact exchange. The large cell moved about 95% of r²SCAN's levels and bindings by 0.09 eV or less, though it tends to move a layered host's further. Searching 61 defects again, with three times the random moves, found a lower state in HSE06 for 5 of them, by 0.2 to 0.5 eV, and at 7 of 183 stable charges.", "definitions": "The two parts are nearest neighbours of their kinds of site, and an interstitial lies beside its partner or on an atom beside it. A binding energy is the separate parts' energy less the pair's, so it's positive where they attract. At a fixed charge the parts share it in the cheapest way that their counted states allow, which may leave a hole (h⁺) or an electron (e⁻) to the crystal. At a given Fermi level each has its own stable charge, and electrons come and go at that level. A neutral defect is the lowest of its neutral state and its charged ones with their carriers given to the crystal, at the band's edge or self-trapped. Each charge has the lowest sites, shape and spin that were found for it, so a level may join states on unlike sites. Levels are thermodynamic. Stable charges, structures and unlabelled values are HSE06's. A level at or just beyond an edge is of a localised state, and may lie inside the real gap, above all where HSE06's is too narrow. Another functional's values are for the same charges, from its own valence band, and may lie outside its own gap. They're left out where no such state was obtained in it, or its lowest isn't counted. A state isn't counted if a carrier has over 30% of its weight spread on the far half of the atoms, so shallow, hydrogen-like levels are missing, and such a donor or acceptor shows as charged across the gap. Nor is one in which the host breaks down at an extreme charge, by joining its anions with more holes than the parts bring or by further atoms leaving their sites, though most that have a milder charge's shape do count, as do most pairs with v_O at +2. Such states weren't searched in full. A state's energy is its cell's less the perfect cell's, with its electrons exchanged at the valence band's top and no reservoir for its atoms. Its nearest atoms are in Å from its middle. An atom's moment is the spin in its share of the cell, which can be a neighbour's dangling bond's. A small v is a vacancy.", "notes_with_values_in_HSE06_unless_they_name_another_method": ["Some of these results are doubtful; see the notes after them."], "band_gap_eV": {"HSE06": 4.18, "PBE0": 4.9, "r2SCAN": 3.03}, "binding_energies": {"at_fixed_charge": [{"reaction": "Be_Ga(-1) + Ga_i(+3) → Be_Ga–Ga_i(+2)", "binding_eV": {"HSE06": 3.07, "PBE0": 3.07, "r2SCAN": 2.98, "r2SCAN_in_the_large_cell": 2.92}}], "by_fermi_level_in_HSE06": [{"fermi_level": "the host's own trapped hole's", "reaction": "Be_Ga(+1) + Ga_i(+3) + 2 e⁻ → Be_Ga–Ga_i(+2)", "doubt": "Undecided, since in HSE06 it would move by -0.8 eV with the rearranged states that aren't counted.", "binding_eV": {"HSE06": 1.8}}, {"fermi_level": "mid-gap", "reaction": "Be_Ga(-1) + Ga_i(+3) → Be_Ga–Ga_i(+2)", "binding_eV": {"HSE06": 3.07}}, {"fermi_level": "the conduction band's bottom", "reaction": "Be_Ga(-1) + Ga_i(+1) → Be_Ga–Ga_i(+2) + 2 e⁻", "binding_eV": {"HSE06": 1.84}}], "between_neutral_defects_in_HSE06": {"binding_eV": {"HSE06": 4.82}, "with_their_carriers_in_the_crystal": ["Be_Ga–Ga_i(+2)", "Ga_i(+1)"]}}, "stable_charges_in_HSE06": [2], "charge_transition_levels": [], "levels_at_or_just_beyond_an_edge_in_HSE06": [{"transition": "(+2/0)", "above_valence_band_eV": {"HSE06": 4.38, "r2SCAN": 3.44}, "below_conduction_band_in_HSE06_eV": -0.19}], "parts_alone": {"Be_Ga": {"stable_charges_in_HSE06": [1, 0, -1], "charge_transition_levels": [{"transition": "(+1/0)", "above_valence_band_eV": {"HSE06": 0.55, "PBE0": 0.94, "r2SCAN": -0.1, "r2SCAN_in_the_large_cell": -0.08}, "below_conduction_band_in_HSE06_eV": 3.63}, {"transition": "(0/-1)", "above_valence_band_eV": {"HSE06": 1.2, "PBE0": 1.59, "r2SCAN": 0.4, "r2SCAN_in_the_large_cell": 0.39}, "below_conduction_band_in_HSE06_eV": 2.99}]}, "Ga_i": {"stable_charges_in_HSE06": [3, 1], "charge_transition_levels": [{"transition": "(+3/+1)", "above_valence_band_eV": {"HSE06": 3.57, "PBE0": 3.96, "r2SCAN": 2.64, "r2SCAN_in_the_large_cell": 2.65}, "below_conduction_band_in_HSE06_eV": 0.62}], "levels_of_metastable_charges_between": [{"transition": "(+3/+2)", "above_valence_band_eV": {"HSE06": 3.62, "PBE0": 4.02, "r2SCAN": 2.65, "r2SCAN_in_the_large_cell": 2.66}, "below_conduction_band_in_HSE06_eV": 0.56}, {"transition": "(+2/+1)", "above_valence_band_eV": {"HSE06": 3.51, "PBE0": 3.9, "r2SCAN": 2.63, "r2SCAN_in_the_large_cell": 2.64}, "below_conduction_band_in_HSE06_eV": 0.67}]}}, "states": [{"method": "HSE06", "charge": 2, "stable_for_fermi_levels_eV": [0.0, 4.18], "net_spin_μB": 0, "structure": "One Be lies between the sites, with 4 O at 1.60 to 1.75 Å and 2 Ga at 2.25 to 2.32 Å.", "energy_eV": {"HSE06": -99.871}, "of_which_Kumagai_Oba_correction_eV": 0.661, "nearest_atoms": ["Be 0.00 0.00 0.00", "O 1.28 0.00 -0.96", "O -0.99 1.31 0.01", "O -0.99 -1.31 0.01", "O 0.54 0.01 1.67", "Ga -1.72 0.01 1.45", "Ga 2.20 0.01 0.73"], "next_state_found": {"method": "HSE06", "higher_by_eV": {"HSE06": 0.22}, "net_spin_μB": 0, "structure": "One Be lies between the sites, with 4 O at 1.56 to 1.75 Å and 2 Ga at 2.46 Å. One Ga lies between the sites, with 4 O at 1.80 to 2.00 Å. A 6-fold site of Ga is empty, 1.46 Å from the Be and 1.44 Å from the Ga. Those two atoms are 2.90 Å apart."}}, {"method": "HSE06", "charge": 1, "stable_for_fermi_levels_eV": null, "net_spin_μB": 1, "structure": "One Ga lies between the sites, with 4 O at 1.85 to 1.90 Å, 1 Ga at 2.49 Å and 1 Be at 2.54 Å. One Be lies 0.73 Å from a 4-fold site of Ga, with 3 O at 1.54 to 1.60 Å and 1 Ga at 2.54 Å. Those two atoms are 2.54 Å apart. Of the host's other atoms, these have drawn apart: Ga–O from 1.94 to 2.69 Å, Ga–O from 2.01 to 2.84 Å and Ga–O from 1.94 to 2.70 Å. Its largest moments, in μB, are 0.32 on Ga, 0.12 on Ga, 0.10 on O and 0.10 on O.", "energy_eV": {"HSE06": -94.939}, "of_which_Kumagai_Oba_correction_eV": 0.183}, {"method": "HSE06", "charge": 0, "stable_for_fermi_levels_eV": null, "net_spin_μB": 0, "structure": "One Ga lies between the sites, with 4 O at 1.88 to 2.03 Å, 1 Ga at 2.27 Å and 1 Be at 2.58 Å. One Be lies 0.71 Å from a 4-fold site of Ga, with 3 O at 1.55 to 1.57 Å and 1 Ga at 2.58 Å. Those two atoms are 2.58 Å apart. Of the host's other atoms, these have drawn apart: Ga–O from 1.94 to 2.84 Å, Ga–O from 2.01 to 2.84 Å and Ga–O from 1.94 to 2.84 Å.", "energy_eV": {"HSE06": -91.116}, "of_which_Kumagai_Oba_correction_eV": 0}], "search": {"charges_tried": [-2, -1, 0, 1, 2], "r2SCAN_relaxations_in_the_small_cell": 336, "r2SCAN_relaxations_in_the_main_cell": 32, "HSE06_relaxations": 9}, "host_crystal": {"lattice": "relaxed in r²SCAN", "primitive_cell_Å": ["0.0000 3.0389 0.0000", "-1.3883 0.0000 5.6397", "6.1273 -1.5195 0.0024"], "atoms_Å": ["Ga 0.7000 0.0000 1.6630", "Ga 4.0390 1.5195 3.9792", "Ga 3.9246 0.0000 1.0480", "Ga 0.8144 1.5195 4.5941", "O 1.1667 0.0000 3.4363", "O 3.5723 1.5195 2.2059", "O 2.0360 0.0000 0.3591", "O 2.7030 1.5195 5.2830", "O 5.0319 0.0000 4.2674", "O -0.2929 1.5195 1.3748"], "static_permittivity_in_r2SCAN_xx_yy_zz": [10.2, 10.4, 12.2], "supercells": {"small": {"atoms": 80, "nearest_image_Å": 9.5}, "main": {"atoms": 170, "nearest_image_Å": 12.6, "matrix": [[-2, -2, -1], [-4, 1, 0], [1, -1, -2]], "k_point": [0.23, -0.188, -0.083]}, "large": {"atoms": 340, "nearest_image_Å": 16.3}}}, "notes_on_the_results": {"notes_with_values_in_HSE06_unless_they_name_another_method": ["Be_Ga–Ga_i(+2) is simply an interstitial Be, since the Ga has taken the site back, so its binding is the gain from that exchange.", "Be_Ga–Ga_i(0) has more of the host's atoms off their sites than at +2, so its further carriers may be held by the rearranged host as much as by the defect.", "Be_Ga(+2) has a state in which atoms of the host have joined or left their sites to take the further holes, which isn't counted. It would lie under the less positive charges for a Fermi level below 0.79 eV.", "In HSE06 the host traps a hole by itself, 0.24 eV from the band's edge, so a further one that a defect holds no more than 0.05 eV deeper isn't counted."]}, "run_times": ["search of many r²SCAN relaxations, four at a time, in the small cell, 9 runs (80 to 81 atoms): 940 to 1,865 s each on 16 vCPUs (AMD EPYC, Intel Xeon).", "r²SCAN relaxation, in the main cell, 33 runs: 52 to 331 s each on 8 vCPUs (AMD EPYC).", "HSE06 band edges, in the primitive cell (10 atoms): 16 s on 32 vCPUs (AMD EPYC).", "r²SCAN band edges, in the primitive cell, 2 runs (10 atoms): 4 to 44 s each on 32 vCPUs (AMD EPYC).", "HSE06 relaxation, in the main cell, 10 runs: 7 to 12 s each on one H100.", "r²SCAN relaxation, in the large cell: 58 s on 32 vCPUs (AMD EPYC).", "r²SCAN relaxation, in the large cell: 7 s on one H100.", "PBE0 relaxation, in the main cell, 2 runs: 6 to 7 s each on one H100.", "PBE0 band edges, in the primitive cell (10 atoms): 13 s on 32 vCPUs (AMD EPYC)."]}